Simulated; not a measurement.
{"formula": "Y3Ga3Ge2", "space_group": "Cmcm", "property": "orbital make-up of the electronic states", "method": {"name": "r²SCAN, with Löwdin's projections of the states", "program": "our DFT code", "known_error": "In our tests on 61 crystals, our DFT code and VASP agreed within 0.05 eV on a centre and 1 point on a share nine times in ten, but another choice of orbitals often changes a share by 10 to 60% of itself, and typically moves a centre by 0.1 eV, or by 0.3 for an early metal's d and 0.7 for a metal's p."}, "notes": ["Our DFT code projects the states on free atoms' orbitals, made orthogonal by Löwdin's method, and our own script averages over energy, so counts and shares are approximate.", "A shell's centre is the mean energy of the middle 80% of its filled states, over all its element's atoms, and its marks are the means around their 10% and 90% points. Its count includes its share of the bonds, so a formally empty shell has one too.", "Energies are from the Fermi level, and states are counted down to −17 eV. A shell may have gaps between its marks, so its centre is a mean and needn't be a level. Weight in a distant band can pull a mark far out, and the centre too.", "Densities of states are of both spins, and are converged to about 5%, except beside narrow peaks and in dips. Those at the Fermi level are averaged over about 0.1 eV, so beside a steep edge they take in its tail.", "The rest of the states lies in shells that aren't named, such as most elements' outer s, or in no orbital, as between the atoms. Most metals' empty p shells aren't projected on, so their neighbours' counts and shares take in part of that weight.", "The d shell of Y is wide enough to take in part of the neighbours' states, so its weight in the filled states and at the Fermi level can be too high."], "structure": {"cell": {"a": 4.057, "b": 11.017, "c": 15.405}, "sites": [["Y", "4c", 0, 0.0742, 0.25], ["Y", "8f", 0, 0.3585, 0.0917], ["Ga", "4c", 0, 0.811, 0.25], ["Ga", "8f", 0, 0.0641, 0.0608], ["Ge", "8f", 0, 0.3411, 0.6196]], "relaxed_in": "r²SCAN", "starting_structure": "a calculated one from the Alexandria database"}, "values": {"filled_shells": {"Y 4d": {"electrons_per_atom": 2.1, "centre_eV": -2.3, "lower_mark_eV": -7.5, "upper_mark_eV": -0.4}, "Ga 4s": {"electrons_per_atom": 1.0, "centre_eV": -7.24, "lower_mark_eV": -10.7, "upper_mark_eV": -3.1}, "Ga 4p": {"electrons_per_atom": 2.2, "centre_eV": -3.36, "lower_mark_eV": -8.7, "upper_mark_eV": -1.0}, "Ge 4s": {"electrons_per_atom": 1.2, "centre_eV": -9.45, "lower_mark_eV": -11.0, "upper_mark_eV": -4.8}, "Ge 4p": {"electrons_per_atom": 3.0, "centre_eV": -3.44, "lower_mark_eV": -7.2, "upper_mark_eV": -1.6}}, "states_at_the_fermi_level_per_eV_per_atom": 0.4, "mean_states_per_eV_per_atom_in_ranges_from_the_fermi_level": {"−1.5 to 0 eV": 0.36, "−0.3 to 0 eV": 0.35, "0 to 0.3 eV": 0.45, "0 to 1.5 eV": 0.45}, "shares_at_the_fermi_level_percent": {"Y 4d": 62, "Ga 4p": 22, "Ge 4p": 8, "Ga 4s": 3, "Ge 4s": 2, "the rest": 4}, "states_at_the_fermi_level_per_eV_per_atom_of_its_element": {"Y 4d": 0.66, "Ga 4s": 0.027, "Ga 4p": 0.23, "Ge 4s": 0.027, "Ge 4p": 0.12}}, "ground_state": {"method": "r²SCAN", "program": "our DFT code", "energy_above_hull_meV_per_atom": 70, "magnetic_order": "none"}, "notes_on_the_results": {"notes": ["Within 1.5 eV of the Fermi level the density of states, per eV and atom and averaged over about 0.1 eV, is highest (0.66) at +1.40 eV. Within 1.5 eV of the Fermi level it is lowest (0.28) at −1.20 eV."]}, "run_times": {"this_property": ["Our DFT code, r²SCAN single point with density of states (16 atoms, 243 k-points, 1,445-point k-mesh for the density of states): 58 s on 16 vCPUs (AMD EPYC)."]}}